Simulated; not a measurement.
{"material": "amorphous Zn₆₇Ga₃₃ oxide", "nominal_atomic_percent": {"Ga": 15.24, "O": 53.81, "Zn": 30.95}, "how_its_cells_were_made": "The learned potential PET-MAD-S 1.6 cooled 6 melts of about 102 atoms (starting temperature 3000 to 3300 K) at 67 to 73 K/ps, with its pressure corrected to DFT's, to 45% of their starting temperature, and then to 300 K in a few ps. VASP, in r²SCAN+rVV10 without spin, then relaxed each glass's atoms and volume at 0 K. Springs kept the hot anions from pairing. So fast a quench leaves more disorder than a real glass has, and the composition may really crystallise or unmix.", "cell": "Number 6 of 6. One cell's values scatter about the glass's.", "atoms_in_the_cell": {"Ga": 16, "O": 56, "Zn": 32}, "structure": {"method": "A learned potential's quench, last relaxed in r²SCAN+rVV10 by our DFT code.", "cubic_cell_side_angstrom": 10.772, "positions_angstrom": {"Ga": [[7.7, 2.5, 6.45], [2.18, 3.34, 2.84], [10.13, 0.65, 6.37], [9.91, 8.12, 6.26], [3.35, 4.47, 5.69], [2.26, 7.21, 7.16], [0.96, 6.2, 4.21], [0.98, 0.59, 3.02], [4.15, 6.23, 9.29], [0.34, 2.29, 0.03], [9.28, 5.22, 6.64], [8.75, 6.61, 3.85], [3.1, 6.16, 1.77], [8.52, 7.24, 0.7], [1.4, 4.23, 8.12], [5.52, 1.78, 1.22]], "O": [[7.66, 4.4, 6.65], [8.56, 9.04, 0.39], [9.4, 2.21, 5.57], [1.44, 1.93, 1.62], [6.07, 9.88, 8.27], [8.13, 0.4, 2.65], [4.04, 1.86, 0.19], [9.88, 5.48, 4.91], [6.64, 2.59, 4.76], [0.9, 8.48, 10.63], [9.52, 6.62, 2.15], [0.96, 0.53, 10.24], [3.63, 0.31, 8.42], [5.86, 6.68, 8.56], [3.59, 3.59, 4.09], [2.47, 5.71, 8.37], [9.42, 9.75, 6.84], [5.57, 7.61, 5.71], [2.78, 8.63, 5.87], [6.02, 8.97, 2.68], [2.89, 4.37, 1.45], [9.36, 1.5, 0.04], [6.64, 10.58, 5.65], [7.09, 5.79, 3.88], [3.5, 7.99, 8.4], [6.58, 3.23, 1.6], [5.14, 0.94, 2.82], [0.83, 4.56, 3.33], [2.4, 6.11, 5.48], [4.8, 4.53, 9.76], [10.77, 10.65, 4.61], [7.54, 3.81, 9.55], [8.45, 8.35, 4.35], [9.05, 3.5, 2.79], [10.68, 10.13, 2.03], [0.21, 7.82, 4.75], [8.62, 6.95, 6.93], [10.59, 4.07, 0.19], [9.16, 6.56, 9.84], [8.66, 1.27, 7.74], [6.24, 2.18, 7.66], [1.67, 7.0, 2.62], [3.59, 6.89, 0.17], [6.91, 6.39, 0.86], [1.12, 0.62, 6.99], [3.81, 0.88, 5.66], [0.5, 7.61, 7.51], [4.31, 6.57, 3.1], [3.85, 9.87, 0.46], [2.39, 10.04, 3.01], [4.87, 4.8, 6.57], [1.27, 2.11, 4.06], [6.55, 0.68, 0.07], [10.38, 4.59, 7.96], [2.04, 3.53, 6.57], [1.71, 2.97, 9.44]], "Zn": [[6.59, 8.9, 4.66], [6.45, 4.62, 0.18], [9.3, 4.49, 9.63], [5.31, 8.28, 7.54], [1.46, 9.29, 4.61], [8.49, 2.07, 1.65], [6.33, 5.74, 5.74], [7.79, 1.8, 9.45], [2.97, 10.2, 6.87], [10.31, 3.24, 4.28], [6.92, 0.79, 4.03], [9.34, 9.84, 3.48], [0.03, 7.46, 9.33], [7.2, 3.88, 3.4], [4.71, 2.06, 4.42], [3.9, 7.42, 4.73], [7.67, 6.81, 8.64], [5.24, 0.69, 7.02], [2.82, 8.57, 10.23], [10.24, 4.81, 1.87], [7.17, 10.0, 1.34], [3.3, 3.56, 10.52], [10.12, 10.29, 0.12], [6.02, 6.98, 2.43], [1.92, 1.15, 8.67], [5.86, 4.01, 8.14], [4.28, 9.91, 2.44], [2.61, 0.59, 0.55], [7.69, 10.32, 7.4], [5.02, 10.68, 9.78], [0.99, 8.54, 1.81], [2.1, 1.79, 5.75]]}}, "density": {"method": "The volume that VASP's r²SCAN+rVV10 gave after the learned potential's quench.", "known_error": "It was 4% from the measured density (root mean square) in 45 oxide glasses and dense films.", "g_per_cm3": 5.45}, "thermal_conductivity": {"method": "Calculated by the harmonic theory of Allen and Feldman, in r²SCAN+rVV10 without spin, by our plane-wave PAW DFT code. That relaxed the cell's atoms again at its volume, to 0.003 eV/Å, and found its force constants by perturbation theory, at 500 eV and Γ. They were interpolated to 4×4×4 wavevectors, with the long-ranged forces of the Born charges. A mode's diffusivity sums its couplings to the others by the heat flux, and we gave that sum's delta function a Gaussian's standard deviation of 0.93 meV, which is four spacings of the lower half of the modes. The modes have Bose–Einstein statistics, and the structure is frozen at every temperature. Anharmonicity, the long free paths of sound waves, any electrons' heat and a film's interfaces are left out.", "known_error": "It usually reads low, and it failed its check on films. For about 55 bulk oxide glasses at room temperature, it gave a median 0.8 of the measured value, and 0.65 to 1.1 for eight in ten. About a quarter of those were measured as diffusivities, which we multiplied by our own heat capacities. For 19 oxide and nitride films the median was 0.8 too, but that range was 0.5 to 1.6, and it predicted the changes between one laboratory's films no better than assuming none. In–Zn and In–Ga–Zn oxides read 0.45 to 0.75, and no oxide of Hf or Zr could be checked. Other temperatures are nearly unchecked, and the cold values can be much lower still, as Si₃N₄'s was at 100 K.", "at_300_k_w_per_m_k": 0.843, "along_x_y_and_z_at_300_k_w_per_m_k": [0.841, 0.85, 0.838], "by_temperature_w_per_m_k": {"100 K": 0.503, "150 K": 0.644, "200 K": 0.736, "250 K": 0.799, "300 K": 0.843, "400 K": 0.896, "500 K": 0.924, "600 K": 0.942}}, "dielectric_response": {"method": "Perturbation theory in r²SCAN+rVV10 by our DFT code, on a shifted 2×2×2 mesh, with the ions' part from the harmonic modes at Γ. One soft mode can dominate that part in a cell.", "known_error": "These weren't themselves checked against measurements. In 356 oxide cells both constants were a median 2% above those of a method in VASP, whose static constant erred by about 25% against measured oxides. That one was 1.6 to 1.8 times too high for five of nine films with much La or Zr, and only 0.4 to 0.6 of the four highest measured constants, those of Nb₂O₅, SrTa₂O₆, LaLuO₃ and a bismuth borate.", "electronic_dielectric_constant": 3.95, "static_dielectric_constant": 12.2, "mean_born_charges_e": {"Ga": 2.91, "O": -2.02, "Zn": 2.08}}, "run_times": ["r²SCAN+rVV10 relaxation, perturbation theory with a field and Allen–Feldman sums in our DFT code (104 atoms): 621 s on 16 vCPUs (AMD EPYC)."]}